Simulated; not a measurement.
{"formula": "Sr3Ga8Ti3O20", "space_group": "P-1", "property": "a calculation that gave no result", "of": {"calculation": "a slab", "settings": {"faces": 3, "most_electrons": 3000, "hybrid_electrons": 1200, "states": true, "thickness": 12, "hybrid": true}, "face": "(0 0 1)", "cut": "2 of 3"}, "method": {"name": "a slab, for the crystal as relaxed in r²SCAN+U (U = 1.4 eV on Ti)", "program": "dft"}, "notes": ["The remaining notes are on the crystal's structure and ground state.", "The crystal's structure is within 0.1 Å of space group C2/m.", "r²SCAN+U can choose the wrong magnetic order, or give one to a crystal that really has none.", "A U can give moments to a compound with one d electron that really has none, as it does the metal SrVO₃, and VO₂, whose ions really pair.", "With a U, an order of the d orbitals can distort a crystal far more than it really does."], "caution": "Some of these results are doubtful; see the notes after them.", "structure": {"cell": {"a": 5.132, "b": 9.773, "c": 9.831, "alpha": 73.65, "beta": 75.32, "gamma": 75.4}, "sites": [["Sr", "1a", 0, 0, 0], ["Sr", "2i", 0.2877, 0.7211, 0.7243], ["Ga", "2i", 0.1679, 0.5766, 0.1409], ["Ga", "2i", 0.1693, 0.1404, 0.5759], ["Ga", "2i", 0.3437, 0.0118, 0.2788], ["Ga", "2i", 0.3481, 0.2786, 0.0101], ["Ti", "1g", 0, 0.5, 0.5], ["Ti", "2i", 0.4932, 0.3651, 0.6353], ["O", "2i", 0.01, 0.7164, 0.997], ["O", "2i", 0.0144, 0.9956, 0.7155], ["O", "2i", 0.0954, 0.6943, 0.4563], ["O", "2i", 0.0985, 0.4612, 0.6951], ["O", "2i", 0.3543, 0.1245, 0.3956], ["O", "2i", 0.3554, 0.3958, 0.1235], ["O", "2i", 0.3893, 0.4371, 0.4297], ["O", "2i", 0.4211, 0.67, 0.1654], ["O", "2i", 0.4307, 0.1658, 0.6644], ["O", "2i", 0.4969, 0.9062, 0.9045]], "relaxed_in": "r²SCAN+U (U = 1.4 eV on Ti)", "starting_structure": "a calculated one from the Materials Project"}, "ground_state": {"method": "r²SCAN+U", "program": "dft", "energy_above_hull_meV_per_atom": 48, "magnetic_order": "antiferromagnetic", "kind_of_order_is_decided_in_this_method": false}, "notes_on_the_results": {"notes": ["Those differ slightly, which adds to the error of any difference between the runs, and can by itself fail a check.", "The slab of (0 0 1) gave no values. A run needed more time or memory than it was given.", "The remaining notes are on the crystal's structure and ground state.", "The crystal's relaxation began in space group C2/m with 34 atoms in the primitive cell, and didn't keep that symmetry.", "Against the structure on which the magnetic orders were first compared, the lowest one's relaxation strains the crystal by up to 1.2% and shifts atoms by up to 0.11 Å."]}, "run_times": {"this_calculation": ["The learned potential PET-OMat, first guess at the structure, which DFT may not use (68 atoms): 18 s on 4 vCPUs (AMD EPYC).", "The learned potential PET-OMat, screening and relaxations of candidate slabs, 6 runs: from 9 s (at most 96 atoms) to 10 min (at most 200 atoms, 6 faces) on 16 vCPUs (AMD EPYC), summing to 22 min.", "r²SCAN+U single point, 2 runs (204 atoms, 9 k-points, spin-polarised, cell with vacuum): 2.0 to 2.3 h each on 32 vCPUs (Intel Xeon).", "r²SCAN+U single point, 18 runs (spin-polarised): from 65 s (68 atoms, 36 k-points) to 79 min (204 atoms, 9 k-points, cell with vacuum) on 16 vCPUs, summing to 6.5 h.", "r²SCAN+U single point, 8 runs (spin-polarised, cell with vacuum): from 26 min (136 atoms, 36 k-points) to 2.4 h (204 atoms, 36 k-points) on 32 vCPUs, summing to 10 h.", "r²SCAN+U relaxation in a fixed cell, 9 runs (spin-polarised): from 9.5 min (68 atoms, 36 k-points, 16 steps) to 88 min (136 atoms, 9 k-points, cell with vacuum, 11 steps) on 16 vCPUs, summing to 6.0 h.", "r²SCAN+U relaxation in a fixed cell, 4 runs (spin-polarised, cell with vacuum): from 12 min (136 atoms, 16 k-points, 2 steps) to 62 min (204 atoms, 9 k-points, 10 steps) on 32 vCPUs, summing to 2.5 h.", "r²SCAN+U single point with band energies, 4 runs (spin-polarised): from 39 s (68 atoms, 12 k-points, bands at 1 k-point) to 46 min (204 atoms, 9 k-points, bands at 14 k-points, cell with vacuum) on 16 vCPUs, summing to 81 min.", "r²SCAN+U single point, with its SCF unconverged, 3 runs (204 atoms, 9 k-points, spin-polarised, cell with vacuum): 2.2 to 5.0 h each on 32 vCPUs (Intel Xeon), summing to 9.5 h.", "r²SCAN+U single point, out of memory, 2 runs (204 atoms, 9 k-points, spin-polarised, cell with vacuum): 43 s each on 32 vCPUs (Intel Xeon).", "r²SCAN+U single point, unfinished (204 atoms, 30 k-points, spin-polarised, cell with vacuum): 2.1 h on 32 vCPUs (Intel Xeon).", "HSE06 single point with band energies (68 atoms, 8 k-points, bands at 3 k-points, spin-polarised): 2.9 min on 32 vCPUs (AMD EPYC).", "Together these used 1153 vCPU-hours."]}}